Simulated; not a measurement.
{"material": "amorphous SiO₂/largely crystalline HfO₂ with an oxide layer of 50% Ba and 50% Th", "family": "dipole layers between amorphous silica and largely crystalline hafnia", "design": {"dopant": "Ba", "codopant": "Th", "share": 50}, "added_cations_1e14_per_cm2": {"Ba": 3.63, "Th": 3.63}, "method": "Learned potentials made this structure. NEP89 quenched the two films, and PET-MAD relaxed them, and then, with every mass set to 25 u, melted the middle of the stack at 5000 K, held it at 3200 K for 4.5 ps, cooled it to 1400 K in 9 ps and then to 100 K, and relaxed it. r²SCAN at 500 eV (PAW, Γ point, dipole correction) then relaxed it for up to 12 steps, towards 0.12 eV/Å. Atoms tagged 0 stayed where the potentials put them, and those tagged 2 moved as one body. The undoped stacks' and crystalline oxides' values were calculated beforehand in the DFT code, with the same PAW files. A threshold shift is the vacuum step of a blank, which is the same stack with a layer of HfO₂, less this stack's.", "check_against_measurements": "This method missed its check: for six elements, differences between mean shifts were 0.32 V off, where 0.25 was allowed and predicting no change gives 0.44. That supports a large change's direction, and not its size. The other quantities are unchecked. No measured shift was compared for Ba. No measured shift was compared for Th.", "limits": "There is no silicon channel, gate metal or fixed charge, and the layer was put at the interface by hand. The potentials have no explicit long-range electrostatics. PET-MAD's energies favour large dipoles more than r²SCAN's do, so it probably exaggerates differences between layers. The slab's free faces can set its gap. The melt's height is fixed by an assumed volume for each oxide, which the added thickness mostly repeats.", "note": "This is one small glass. Its step scatters from glass to glass by 0.6 to 1.2 V, depending on the layer, so only the mean of many is a prediction. A state's shares are as the DFT code divides it among the atoms, and another division would give other shares.", "zero_of_the_shifts": "The blank only adds HfO₂ to HfO₂, which should shift nothing, yet its vacuum step lies 0.26 ± 0.05 V from that of the stack with no layer, for an unknown cause. So the zero of these shifts is unsure by about that much, and those from the blank were mostly more negative than the measured ones.", "threshold_shift_of_all_cells_V": {"mean": -1.018, "standard_error": 0.074, "cells": 128, "mean_from_the_stack_with_no_layer": -0.753}, "r2SCAN": {"vacuum_step_hafnia_less_silica_eV": 0.661, "slab_gap_eV": 3.929, "highest_filled_state_shares": {"O": 0.94, "Si": 0.0, "Hf": 0.03, "Ba": 0.01, "Th": 0.02}, "lowest_empty_state_shares": {"O": 0.66, "Si": 0.23, "Hf": 0.01, "Ba": 0.08, "Th": 0.02}, "threshold_shift_V": -1.115, "largest_force_left_eV_per_angstrom": 0.119, "dopants": {"Ba": {"effective_coordination_number": 5.93, "oxygen_bond_angstrom": 2.721, "share_of_its_oxygens_on_Si": 0.64, "share_of_its_oxygens_on_Hf": 0.44}, "Th": {"effective_coordination_number": 6.03, "oxygen_bond_angstrom": 2.35, "share_of_its_oxygens_on_Si": 0.26, "share_of_its_oxygens_on_Hf": 0.78}}, "Si_O_Si_bridges": 44, "oxygens_on_one_Si": 9, "O_O_bonds": 0}, "structure_from_the_learned_potentials": {"cell_angstrom": [10.5, 10.5, 30.0], "elements": "O O Si Si Si O O O Si O O Si O O Si O Si O Si Si O O O O O Si O Si O O O O Si O Si Si O O Si O O O O Si O O O O O O Si O O Si O O O O O O Si O Si O Si Si O O O Si Si O O O O O O O Hf O O Hf O Hf O Hf Hf O Hf O Hf Hf O O Hf O O O Hf O O O O O O Hf O O Hf O O Hf O O Hf O Hf O Hf O Hf Hf Hf O Hf O Hf O O O Hf O O O O O O O O O Hf O O Hf Ba O Ba O Th O O Ba Ba O O O O O Th O Th Th O O", "tags": "11100011100110011011101000011110000000100010011110101111001111101011100022111121112122111221121122212221122111211111211112212211121212112211111211111111111111111111", "positions_angstrom": [[5.123, 9.752, 11.076], [1.489, 8.005, 12.458], [0.357, 5.592, 10.941], [5.177, 0.056, 7.0], [10.236, 8.836, 7.386], [8.065, 0.122, 8.699], [5.222, 3.767, 14.951], [9.583, 0.874, 10.67], [6.771, 2.793, 11.233], [1.141, 4.42, 7.78], [4.697, 5.555, 5.819], [10.038, 2.546, 10.996], [8.318, 3.02, 10.959], [2.021, 5.082, 5.415], [1.091, 3.98, 6.213], [3.25, 9.964, 12.929], [4.767, 9.405, 12.628], [6.965, 6.523, 6.963], [9.113, 10.095, 9.808], [4.881, 4.874, 9.618], [1.171, 6.249, 9.683], [5.476, 10.496, 8.563], [8.016, 6.863, 9.344], [4.266, 1.364, 6.601], [8.49, 2.088, 6.97], [3.159, 6.142, 5.945], [2.283, 10.496, 5.629], [5.156, 0.48, 10.056], [10.401, 4.13, 10.532], [1.215, 2.128, 10.449], [5.087, 6.296, 10.361], [9.384, 10.019, 6.59], [2.674, 8.983, 6.143], [4.204, 9.258, 6.721], [2.622, 1.268, 6.613], [8.585, 3.684, 6.627], [8.774, 4.814, 7.807], [2.877, 6.382, 7.532], [2.143, 0.963, 9.828], [6.706, 0.15, 6.394], [2.934, 7.616, 5.261], [1.292, 8.655, 6.975], [6.892, 1.614, 15.179], [8.154, 0.487, 7.121], [1.854, 2.555, 6.035], [8.486, 8.997, 10.895], [3.255, 4.649, 9.485], [5.836, 9.868, 13.72], [5.607, 3.8, 10.61], [9.471, 7.399, 7.193], [6.622, 3.036, 14.445], [7.084, 4.106, 6.036], [7.109, 6.944, 11.881], [1.408, 6.7, 13.43], [6.377, 1.384, 10.555], [4.648, 7.802, 12.533], [10.009, 3.853, 5.78], [5.543, 4.683, 8.183], [1.84, 10.081, 10.687], [9.646, 6.602, 11.373], [8.308, 7.352, 10.846], [8.049, 9.763, 17.604], [1.749, 9.623, 12.293], [2.164, 1.002, 8.173], [5.484, 6.582, 11.919], [2.068, 5.464, 8.596], [10.234, 2.514, 12.616], [3.734, 1.315, 10.204], [6.372, 2.658, 12.812], [8.352, 6.4, 7.825], [6.032, 5.204, 6.709], [10.206, 9.215, 8.967], [9.473, 3.378, 23.094], [1.967, 10.238, 22.475], [7.731, 0.162, 20.632], [2.1, 5.158, 20.828], [0.2, 8.776, 20.18], [8.496, 2.549, 18.297], [3.41, 8.638, 22.924], [2.411, 7.288, 18.659], [5.596, 7.214, 15.385], [9.428, 8.413, 18.445], [10.052, 8.722, 24.739], [5.805, 3.788, 21.646], [1.998, 1.643, 24.4], [3.179, 1.602, 22.737], [10.481, 2.243, 17.643], [4.932, 6.783, 19.045], [1.464, 7.035, 20.449], [4.227, 3.42, 22.89], [8.784, 1.459, 22.889], [0.816, 0.196, 20.564], [4.007, 1.168, 15.44], [6.908, 4.794, 23.635], [6.019, 10.395, 21.759], [4.787, 1.33, 21.041], [9.864, 7.072, 22.853], [7.31, 7.785, 24.665], [6.035, 6.658, 23.714], [2.224, 1.93, 20.761], [9.978, 10.213, 22.599], [1.602, 3.594, 22.6], [2.079, 8.69, 24.554], [7.067, 2.324, 22.156], [0.476, 3.68, 18.924], [0.724, 6.964, 24.314], [1.821, 6.854, 22.615], [6.714, 4.987, 20.127], [6.237, 7.166, 20.547], [7.964, 3.959, 14.467], [1.99, 5.069, 24.623], [3.854, 1.753, 19.306], [2.194, 3.605, 14.606], [10.271, 4.393, 16.633], [7.641, 0.795, 18.802], [5.581, 9.097, 20.09], [8.818, 5.282, 22.855], [3.089, 8.251, 20.965], [0.616, 3.594, 20.848], [2.065, 2.071, 17.338], [3.857, 8.699, 18.985], [3.121, 5.214, 22.915], [0.61, 3.426, 24.295], [1.344, 5.465, 12.279], [8.48, 8.581, 23.26], [9.994, 1.461, 24.582], [3.424, 2.944, 16.125], [9.497, 4.842, 21.003], [4.552, 2.951, 17.753], [7.477, 10.375, 23.258], [5.096, 4.851, 18.418], [10.014, 5.252, 24.635], [10.358, 0.544, 18.751], [5.494, 8.43, 22.477], [7.534, 6.963, 22.208], [7.951, 7.381, 19.501], [4.04, 6.805, 23.975], [4.406, 0.062, 23.162], [9.086, 6.837, 17.143], [2.772, 10.422, 19.32], [4.429, 5.833, 14.931], [0.48, 8.492, 17.063], [5.034, 5.766, 21.926], [0.786, 10.311, 24.188], [7.949, 6.55, 14.995], [10.236, 1.763, 15.657], [1.75, 10.278, 15.771], [6.746, 4.987, 17.41], [10.374, 3.687, 14.524], [3.622, 5.154, 16.721], [0.066, 6.454, 19.043], [8.714, 0.417, 13.366], [3.288, 3.222, 12.305], [4.529, 3.642, 20.053], [2.659, 6.698, 14.46], [10.144, 1.778, 21.221], [0.168, 6.352, 14.427], [5.064, 5.395, 12.92], [5.65, 10.329, 16.074], [0.68, 10.323, 13.228], [8.615, 5.064, 18.674], [1.072, 6.394, 16.97], [5.694, 0.791, 18.341], [4.066, 9.196, 17.038]]}, "structure_after_r2SCAN": {"cell_angstrom": [10.5, 10.5, 30.0], "elements": "O O Si Si Si O O O Si O O Si O O Si O Si O Si Si O O O O O Si O Si O O O O Si O Si Si O O Si O O O O Si O O O O O O Si O O Si O O O O O O Si O Si O Si Si O O O Si Si O O O O O O O Hf O O Hf O Hf O Hf Hf O Hf O Hf Hf O O Hf O O O Hf O O O O O O Hf O O Hf O O Hf O O Hf O Hf O Hf O Hf Hf Hf O Hf O Hf O O O Hf O O O O O O O O O Hf O O Hf Ba O Ba O Th O O Ba Ba O O O O O Th O Th Th O O", "tags": "11100011100110011011101000011110000000100010011110101111001111101011100022111121112122111221121122212221122111211111211112212211121212112211111211111111111111111111", "positions_angstrom": [[5.19, 9.87, 11.052], [1.564, 8.104, 12.276], [0.373, 5.667, 10.9], [5.177, 0.056, 7.0], [10.236, 8.836, 7.386], [8.065, 0.122, 8.699], [5.353, 4.028, 14.826], [9.622, 0.925, 10.62], [6.824, 2.897, 11.158], [1.141, 4.42, 7.78], [4.697, 5.555, 5.819], [10.079, 2.609, 10.936], [8.371, 3.088, 10.864], [2.021, 5.082, 5.415], [1.091, 3.98, 6.213], [3.325, 10.077, 12.894], [4.844, 9.523, 12.6], [6.965, 6.523, 6.963], [9.134, 10.127, 9.809], [4.877, 4.952, 9.603], [1.172, 6.312, 9.628], [5.476, 10.496, 8.563], [8.017, 6.887, 9.325], [4.266, 1.364, 6.601], [8.49, 2.088, 6.97], [3.159, 6.142, 5.945], [2.283, 10.496, 5.629], [5.185, 0.579, 10.023], [10.436, 4.207, 10.483], [1.228, 2.209, 10.373], [5.07, 6.427, 10.239], [9.384, 10.019, 6.59], [2.674, 8.983, 6.143], [4.204, 9.258, 6.721], [2.622, 1.268, 6.613], [8.585, 3.684, 6.627], [8.774, 4.814, 7.807], [2.877, 6.382, 7.532], [2.182, 1.05, 9.812], [6.706, 0.15, 6.394], [2.934, 7.616, 5.261], [1.292, 8.655, 6.975], [7.04, 1.887, 15.106], [8.154, 0.487, 7.121], [1.854, 2.555, 6.035], [8.494, 9.038, 10.881], [3.256, 4.678, 9.486], [5.94, 10.009, 13.648], [5.664, 3.936, 10.593], [9.471, 7.399, 7.193], [6.724, 3.268, 14.321], [7.084, 4.106, 6.036], [7.091, 6.994, 11.822], [1.421, 6.869, 13.316], [6.396, 1.525, 10.439], [4.684, 7.922, 12.47], [10.009, 3.853, 5.78], [5.543, 4.683, 8.183], [1.908, 10.174, 10.648], [9.65, 6.651, 11.338], [8.311, 7.402, 10.821], [8.198, 10.034, 17.348], [1.836, 9.716, 12.239], [2.164, 1.002, 8.173], [5.462, 6.691, 11.807], [2.068, 5.464, 8.596], [10.29, 2.581, 12.546], [3.771, 1.425, 10.146], [6.424, 2.771, 12.732], [8.352, 6.4, 7.825], [6.032, 5.204, 6.709], [10.206, 9.215, 8.967], [9.682, 3.695, 22.865], [2.177, 10.555, 22.246], [7.946, 0.415, 20.391], [2.297, 5.472, 20.589], [0.384, 9.088, 19.958], [8.67, 2.879, 18.119], [3.619, 8.956, 22.695], [2.575, 7.574, 18.452], [5.596, 7.412, 15.201], [9.595, 8.694, 18.247], [10.261, 9.039, 24.51], [6.009, 4.097, 21.426], [2.207, 1.96, 24.171], [3.388, 1.919, 22.508], [10.625, 2.566, 17.435], [5.106, 7.09, 18.823], [1.631, 7.343, 20.249], [4.436, 3.737, 22.661], [8.994, 1.776, 22.661], [1.007, 0.494, 20.336], [4.142, 1.478, 15.217], [7.118, 5.111, 23.406], [6.224, 10.71, 21.534], [4.976, 1.643, 20.838], [10.073, 7.389, 22.624], [7.52, 8.102, 24.436], [6.244, 6.975, 23.485], [2.422, 2.267, 20.528], [10.188, 10.53, 22.37], [1.812, 3.911, 22.372], [2.288, 9.007, 24.325], [7.282, 2.628, 21.887], [0.67, 4.012, 18.69], [0.934, 7.282, 24.085], [2.031, 7.171, 22.386], [6.891, 5.293, 19.905], [6.408, 7.489, 20.337], [8.056, 4.188, 14.228], [2.2, 5.386, 24.394], [4.043, 2.054, 19.114], [2.289, 3.906, 14.494], [10.365, 4.643, 16.424], [7.897, 1.077, 18.58], [5.742, 9.412, 19.867], [9.027, 5.599, 22.626], [3.273, 8.548, 20.75], [0.841, 3.903, 20.617], [2.206, 2.314, 17.185], [4.006, 8.979, 18.805], [3.331, 5.532, 22.686], [0.819, 3.744, 24.066], [1.356, 5.567, 12.234], [8.69, 8.898, 23.031], [10.203, 1.778, 24.353], [3.536, 3.205, 15.986], [9.713, 5.155, 20.784], [4.719, 3.231, 17.555], [7.687, 10.692, 23.029], [5.264, 5.149, 18.221], [10.224, 5.569, 24.406], [10.444, 0.836, 18.525], [5.704, 8.747, 22.248], [7.738, 7.281, 21.978], [8.11, 7.692, 19.293], [4.249, 7.122, 23.746], [4.615, 0.379, 22.933], [9.237, 7.1, 16.978], [2.914, 10.722, 19.14], [4.438, 6.048, 14.761], [0.631, 8.745, 16.849], [5.236, 6.088, 21.7], [0.995, 10.628, 23.959], [7.942, 6.707, 14.991], [10.361, 2.04, 15.464], [1.91, 10.542, 15.675], [6.91, 5.275, 17.191], [10.45, 3.972, 14.326], [3.718, 5.415, 16.583], [0.23, 6.764, 18.848], [8.882, 0.586, 13.463], [3.459, 3.228, 12.35], [4.719, 3.945, 19.845], [2.64, 6.924, 14.38], [10.35, 2.095, 20.982], [0.15, 6.585, 14.271], [4.96, 5.497, 12.752], [5.794, 10.625, 15.963], [0.774, 10.39, 13.194], [8.777, 5.352, 18.521], [1.233, 6.644, 16.796], [5.931, 1.101, 18.15], [4.172, 9.536, 16.869]]}, "run_times": ["melt and quench of 2 cells with the learned potential PET-MAD, 64 runs (164 atoms): 2,105 to 6,146 s each on 4 vCPUs (AMD EPYC, Intel Xeon).", "r²SCAN relaxation, 128 runs (164 atoms): 163 to 2,644 s each on 16 vCPUs (AMD EPYC, Intel Xeon).", "HSE06 single point, 4 runs (164 atoms): 470 to 730 s each on 16 vCPUs (AMD EPYC, Intel Xeon)."]}